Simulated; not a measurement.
{"formula": "ZnNi3O7", "space_group": "R-3", "property": "refractive index and optical absorption", "method": {"name": "r²SCAN+U by independent particles, moved to HSE06's gap, without excitons, local fields, phonons or spin–orbit coupling", "program": "dft", "known_error": "In our test on pyrite, in which so large a shift was set by d levels, this method put the edge of absorption over 1 eV too high."}, "notes": ["The onsets share the error of HSE06's gap. In our tests on eight compounds of Cr, Fe, Co or Ni without moments, HSE06's gap was always wider than the measured one, by 0.5 to 2.3 eV, about as much as it lay above plain r²SCAN's.", "Coordinates of k are in the reciprocal axes of the conventional cell.", "The remaining notes are on the crystal's structure and ground state.", "In a compound of low-spin Fe, Co or Ni without moments, the gap in r²SCAN+U can be too wide as well as too narrow."], "caution": "Some of these results are doubtful; see the notes after them.", "values": {"refractive_index_at_long_wavelengths": 2.79, "electronic_permittivity": 7.8, "refractive_index_at_589_nm": 3.14, "refractive_index_at_589_nm_by_polarisation": {"across c": 3.33, "along c": 2.72}, "birefringence_at_long_wavelengths": 0.458, "birefringence_at_589_nm": 0.606, "abbe_number": null, "onset_of_direct_absorption_at_1_per_μm_eV": 2.71, "onset_above_band_gap_eV": 0.03, "onset_of_direct_absorption_at_10_per_μm_eV": 2.88, "direct_absorption_at_589_nm_per_μm": 0, "efficiency_of_an_ideal_solar_cell_0.5_μm_thick_by_direct_absorption_percent": 8.4}, "structure": {"cell": {"a": 7.371, "c": 14.057}, "sites": [["Zn", "6c", 0, 0, 0.1249], ["Ni", "18f", 0.0474, 0.2403, 0.6663], ["O", "6c", 0, 0, 0.2645], ["O", "18f", 0.0453, 0.2378, 0.4007], ["O", "18f", 0.0534, 0.2643, 0.927]], "relaxed_in": "r²SCAN+U (U = 2.4 eV on Ni)", "starting_structure": "a guess, made by putting other elements into another crystal's structure, and relaxing or resizing it with learned potentials"}, "ground_state": {"method": "r²SCAN+U", "program": "dft", "energy_above_hull_meV_per_atom": 115, "magnetic_order": "none"}, "notes_on_the_results": {"notes": ["The shift to HSE06's gap, of 1.22 eV, is probably set by d or f levels. It would then be false for the other transitions, and this spectrum far from the real one.", "Every transition is moved up by 1.22 eV, which makes the least direct gap 2.71 eV, as in HSE06. The band gap in HSE06 is 2.68 eV, and without phonons nothing is absorbed between the two.", "The transition across r²SCAN+U's least direct gap, at a point near k = (0.32, 0.11, 0.07), is weak: its Kane energy 2|p|²/m is 0.04 eV, as a mean over polarisations (0.06 across c and 0.00 along c). The first transition at that point whose mean Kane energy is 1 eV or more lies 1.61 eV higher.", "Some polarisation reaches 1 per μm at 2.71 eV, and at 2.81 eV all of them do, a spread of 0.10 eV. By axis, it is first reached at 2.71 eV across c and 2.81 eV along c.", "Up to 10 eV, the mean ε₂, smoothed, has peaks of 16 at 4.9 eV, 3.4 at 7.1 eV and 2.6 at 8.8 eV.", "The mean index rises by 0.4033 from 656 to 486 nm, for an Abbe number of 5.3, which doesn't count, since the crystal absorbs at or near those wavelengths.", "Sunlight (AM1.5G) offers 4.2 mA/cm² above the band gap of 2.68 eV, of which a film 500 nm thick on a mirror, with no reflection at its front, absorbs 3.8. With only the radiative loss of a perfect absorber with that gap, a film's efficiency would be 8.4%.", "If this gap lies between the filled and the empty d levels of Ni, HSE06 may overstate it, since in pyrite it sets such levels over 1 eV farther apart than GW does (Zhang and Jiang, 2021, Front. Chem. 9, 747972). The onsets would then be too high, and the index too low."]}, "run_times": {"this_property": ["HSE06 single point with band energies (22 atoms, 81 k-points, bands at 4 k-points): 14 min on 16 vCPUs (AMD EPYC).", "r²SCAN+U single point with independent-particle optics, 2 runs (22 atoms, 175 k-points): 26 s (1 k-point for the optics, 57 empty bands) and 8.7 min (84 empty bands) on 16 vCPUs.", "Together these used 6.2 vCPU-hours."]}}